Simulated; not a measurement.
{"formula": "KZn4(BO3)3", "space_group": "P2/c", "property": "the gap's shift by zero-point motion and by warming, and its slope", "method": {"name": "the gap with temperature, starting from the crystal as relaxed in r²SCAN", "program": "VASP 6.6.1; our DFT code; the learned potential PET-OMAD; the learned potential PET-MAD; the learned potential PET-OMat", "settings": {"functional": "r2SCAN"}, "run_in": "r²SCAN", "in_general": "Second-order perturbation theory (Allen, Heine and Cardona, non-adiabatic) shifts the ground state's band edges by PBEsol's or r²SCAN's harmonic phonons, corrected for long polar waves. Thermal expansion comes from a learned potential, which relaxes the crystal itself, and its effect from the ground state's method. Anharmonicity, spin–orbit coupling and excitons are omitted. PBE's zero-point shifts mostly lie within 25% of measured ones (Miglio and others, 2020), and slopes are usually too gentle. A run that names no functional takes r²SCAN where the tool allows that for the crystal, and otherwise PBEsol. In our tests on 15 crystals, r²SCAN's zero-point shifts were 40% over measured ones at the median. PBEsol's shifts are ABINIT's or Quantum ESPRESSO 7.5's, with our own pseudopotentials. r²SCAN's are VASP's, from displaced supercells. Our scripts join the sums and work out α, the expansion, supercells' force constants and, outside ABINIT, the longest waves."}, "values": {"zero-point_shift_of_the_gap_with_r²SCAN's_phonons_in_meV": null, "shift_of_the_gap_at_300_K_from_the_static_crystal's_with_r²SCAN's_phonons_in_meV": null, "change_of_the_gap_with_temperature_near_300_K_with_r²SCAN's_phonons_in_meV/K": null, "change_of_the_gap_with_temperature_near_300_K_at_a_fixed_lattice_with_r²SCAN's_phonons_in_meV/K": null, "zero-point_shift_of_the_gap_at_a_fixed_lattice_with_r²SCAN's_phonons_in_meV": null, "shift_of_the_gap_at_300_K_at_a_fixed_lattice_with_r²SCAN's_phonons_in_meV": null, "band_gap_at_300_K_with_r²SCAN's_phonons_in_eV": null, "Fröhlich_coupling_α_of_the_more_strongly_coupled_carrier_with_r²SCAN's_phonons": null}, "structure": {"cell": {"a": 6.891, "b": 4.99, "c": 12.508, "beta": 92.81}, "sites": [["K", "2e", 0, 0.2012, 0.25], ["Zn", "4g", 0.208, 0.337, 0.5601], ["Zn", "4g", 0.4881, 0.1515, 0.1231], ["B", "2f", 0.5, 0.6557, 0.25], ["B", "4g", 0.1868, 0.1507, 0.9502], ["O", "2f", 0.5, 0.3793, 0.25], ["O", "4g", 0.039, 0.2497, 0.8882], ["O", "4g", 0.2576, 0.1091, 0.4337], ["O", "4g", 0.2742, 0.2943, 0.0347], ["O", "4g", 0.4072, 0.2066, 0.6674]], "relaxed_in": "r²SCAN", "starting_structure": "a measured one from the Crystallography Open Database"}, "notes_on_the_results": {"notes": ["The gap with temperature, by the non-adiabatic theory of Allen, Heine and Cardona in VASP, with r²SCAN's electrons and harmonic phonons in the ground state's own cell: no result. In r²SCAN a phonon branch is imaginary or nearly so between the wave vectors that were calculated. Either the crystal is close to a distortion or the interpolation fails, and harmonic averages can't be trusted. A second run, in a wider supercell, could outlast the 20 hours that a run is given here."]}, "run_times": {"this_calculation": ["Our DFT code, r²SCAN single point (34 atoms, 24 k-points): 10 s on 4 vCPUs (AMD EPYC).", "Our DFT code, r²SCAN single point, 4 runs (34 atoms, 96 k-points): 8 to 14 s each on 16 vCPUs (AMD EPYC), summing to 39 s.", "Our DFT code, r²SCAN DFPT permittivity and Born charges with their ground state (34 atoms, 24 k-points, further k-points of its own for the field's response): 19 s on 16 vCPUs (AMD EPYC).", "The learned potential PET-OMAD, relaxation, and quasi-harmonic phonons in supercells (34-atom unit cell): 7.1 min on 16 vCPUs (AMD EPYC).", "Our DFT code, r²SCAN single point with band energies, 4 runs (34 atoms, 24 k-points, bands at 33 k-points): 6 to 10 s each on 16 vCPUs (AMD EPYC), summing to 32 s.", "The learned potential PET-MAD, relaxation, and quasi-harmonic phonons in supercells (34-atom unit cell): 11 min on 16 vCPUs (AMD EPYC).", "The learned potential PET-OMat, relaxation, and quasi-harmonic phonons in supercells (34-atom unit cell): 6.8 min on 16 vCPUs (AMD EPYC)."]}}